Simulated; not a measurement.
{"formula": "Li2CeMnCl8", "space_group": "P2/m", "property": "refractive index and optical absorption", "method": {"name": "r²SCAN+U+rVV10 by independent particles, moved to HSE06's gap, without excitons, local fields, phonons or spin–orbit coupling", "program": "dft", "known_error": "We have no test on magnets, and in our tests on 54 other crystals with direct gaps over 1.2 eV, it missed the refractive index measured below the gap by 3% on average."}, "notes": ["HSE06 can hold up moments and open a false gap in a compound that is really a metal, as many with one d electron or a mixed valence are.", "The onsets share the error of HSE06's gap. We have no test on such magnets, and in our tests on 44 magnetic insulators of 3d metals HSE06 missed the measured gap by 0.7 eV on average.", "Coordinates of k are in the reciprocal axes of the conventional cell.", "The remaining notes are on the crystal's structure and ground state.", "In our tests on five chlorides and bromides, the gap in r²SCAN with a U was up to 1.5 eV too narrow.", "r²SCAN+U+rVV10 can choose the wrong magnetic order, or give one to a crystal that really has none."], "caution": "Some of these results are doubtful; see the notes after them.", "structure": {"cell": {"a": 6.404, "b": 7.679, "c": 6.127, "beta": 108.66}, "sites": [["Li", "2i", 0, 0.2837, 0], ["Ce", "1d", 0.5, 0, 0], ["Mn", "1e", 0.5, 0.5, 0], ["Cl", "2m", 0.232, 0, 0.2392], ["Cl", "2n", 0.2531, 0.5, 0.2267], ["Cl", "4o", 0.2557, 0.2545, 0.7502]], "relaxed_in": "r²SCAN+U+rVV10 (U = 1.7 eV on Mn)", "starting_structure": "a calculated one from the Alexandria database"}, "values": {"refractive_index_at_long_wavelengths": 1.92, "electronic_permittivity": 3.67, "refractive_index_at_589_nm": 1.83, "refractive_index_at_589_nm_by_polarisation": {"along b": 1.63, "at 33° from c": 1.87, "at 14° from a": 1.99}, "birefringence_at_long_wavelengths": 0.182, "birefringence_at_589_nm": 0.364, "abbe_number": null, "onset_of_direct_absorption_at_1_per_μm_eV": 1.66, "onset_above_band_gap_eV": 0.14, "onset_of_direct_absorption_at_10_per_μm_eV": 1.73, "direct_absorption_at_589_nm_per_μm": 1.2, "efficiency_of_an_ideal_solar_cell_0.5_μm_thick_by_direct_absorption_percent": 22.9}, "ground_state": {"method": "r²SCAN+U+rVV10", "program": "dft", "energy_above_hull_meV_per_atom": 42, "magnetic_order": "ferromagnetic", "kind_of_order_is_decided_in_this_method": false}, "notes_on_the_results": {"notes": ["Every transition is moved up by 1.12 eV, which makes the least direct gap 1.55 eV, as in HSE06. The band gap in HSE06 is 1.52 eV, and without phonons nothing is absorbed between the two.", "The transition across r²SCAN+U+rVV10's least direct gap, at the zone-boundary point k = (0, 0.5, 0.5), is forbidden or nearly so: its Kane energy 2|p|²/m is under 0.01 eV. No transition at that point up to 3.0 eV higher has a mean Kane energy of 1 eV.", "The polarisations' onsets lie close together: their spread, from where one reaches 1 per μm to where all do, is 0.04 eV.", "Up to 9 eV, the mean ε₂, smoothed by 0.1 eV, has peaks of 1.7 at 1.8 eV, 1.4 at 3.5 eV, 1.7 at 5.4 eV and 2.1 at 7.8 eV.", "Light of 589 nm lies above the direct gap, so the index there is the real part of a complex one, which we haven't tested and which can change fast with the wavelength. The mean index rises by 0.3911 from 656 to 486 nm, for an Abbe number of 2.1, which doesn't count, since the crystal absorbs at or near those wavelengths.", "Sunlight (AM1.5G) offers 28.3 mA/cm² above the band gap of 1.52 eV, of which a film 500 nm thick on a mirror, with no reflection at its front, absorbs 20.5. With only the radiative loss of a perfect absorber with that gap, a film's efficiency would be 22.9%. That is as uncertain as the absorption near the edge.", "The shift exceeds the gap that it corrects, so the strength of the absorption near the edge is uncertain. Where that absorption is strong, the index is uncertain too, even at long wavelengths. In a magnet one shift for all transitions is crude, and those within an ion's own shell, which colour many such crystals, are missing. Local fields would lower the index and the absorption most for light polarised perpendicular to its layers. In our tests on four layered semiconductors, that index less the one within the layers was 0.2 to 0.6 too high, so a large birefringence may be half the real one, and a small one many times too small or of the wrong sign. r²SCAN+U+rVV10 misplaces the f levels of Ce, so the transitions from or to them are unreliable.", "The remaining notes are on the crystal's structure and ground state.", "The magnetic order is undecided, since the lowest states are too close to rank with confidence."]}, "run_times": {"this_property": ["HSE06 single point with band energies (12 atoms, 36 k-points, bands at 8 k-points, spin-polarised): 4.2 min on 16 vCPUs (Intel Xeon).", "r²SCAN+U+rVV10 single point with independent-particle optics, 2 runs (12 atoms, 144 k-points, spin-polarised): 50 s (1 k-point for the optics, 33 empty bands) and 7.6 min (70 empty bands, k·p interpolation between the k-points) on 16 vCPUs (Intel Xeon).", "Together these used 3.4 vCPU-hours."]}}